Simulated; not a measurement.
{"formula": "Ba2Pd3Ga4Sn", "space_group": "P-4m2", "property": "optical response and colour of a metal", "method": {"name": "r²SCAN", "program": "dft", "known_error": "In our tests on 21 metals, its reflectance near 633 nm missed the measured one by 4 percentage points in the median, but by 19 to 28 in copper, TiN and AuAl₂, and in an earlier test by 38 in VN."}, "notes": ["The spectrum is that of independent particles, without local fields or spin–orbit coupling. The free electrons' damping isn't calculated, but taken as 0.1 eV. The transitions between bands are smeared by 0.1 eV, and their lifetimes, which would smooth peaks and dips, are left out.", "A reflectance is a flat surface's at normal incidence, and the colour is that of its mirror reflection in daylight. They and ε are means over polarisations. The film is free-standing and has that mean ε, and the sunlight is AM1.5G. The sphere is far smaller than the wavelength, and a value for a range is a mean over photon energy. The dip is the lowest clear local minimum from 390 to 750 nm, and its place is only rough.", "The lowest plasmon is taken as the first energy at which ε₁ rises through zero with an ε₂ under 2, or under 5 if that zero is sharp. The strongest peak of energy loss can lie far higher. Over 8 eV ε₁ often grazes zero, so the plasmon can be many eV wide, and another zero could have counted. Its energy hasn't been tested against measurement."], "values": {"unscreened_plasma_energy_of_free_electrons_eV": 3.81, "least_unscreened_plasma_energy_over_polarisations_eV": 2.23, "polarisation_of_plasmon_and_onset": "across c", "lowest_plasmon_eV": 11.69, "interband_onset_eV": null, "reflectance_percent": {"450 nm": 49, "550 nm": 59, "633 nm": 65, "650 nm": 65}, "permittivity_at_633_nm": {"ε1": -9.7, "ε2": 18}, "dip_in_reflectance": {"wavelength_nm": 740, "reflectance_percent": 61}, "interband_ε2": {"0.5 eV": 64, "0.75 eV": 59, "1 eV": 33, "1.25 eV": 26, "1.5 eV": 24, "2 eV": 17, "3 eV": 8.2, "5 eV": 5.4}, "plasmonic_quality_−ε1/ε2_at_633_nm": 0.54, "colour_CIELAB": {"L*": 82, "a*": 0, "b*": 10, "C*": 10}, "sunlight_absorbed_by_an_opaque_piece_percent": 37, "daylight_through_a_10_nm_film_percent": 31, "width_of_hyperbolic_range_eV": 0.0, "absorption_of_a_small_sphere_in_water_um2_per_um3": {"400 to 700 nm": 23, "700 to 1350 nm": 5.4}, "mean_interband_ε2_from_800_to_2500_nm": 39}, "structure": {"cell": {"a": 4.507, "c": 10.958}, "sites": [["Ba", "2g", 0, 0.5, 0.2574], ["Pd", "1a", 0, 0, 0], ["Pd", "2g", 0, 0.5, 0.6161], ["Ga", "1c", 0.5, 0.5, 0.5], ["Ga", "1d", 0, 0, 0.5], ["Ga", "2g", 0, 0.5, 0.8563], ["Sn", "1b", 0.5, 0.5, 0]], "relaxed_in": "r²SCAN", "starting_structure": "a calculated one from the Alexandria database"}, "ground_state": {"method": "r²SCAN", "program": "dft", "energy_above_hull_meV_per_atom": 74, "magnetic_order": "none"}, "notes_on_the_results": {"notes": ["The free electrons' plasma energy is 3.81 eV (4.4 across c and 2.2 along c). The plasmon is given for light polarised across c, where the crystal conducts best. With the transitions between bands, the lowest plasmon lies at 11.69 eV, where that polarisation's ε₁ rises through zero and ε₂, with the free electrons' part, is 0.88.", "For light polarised across c, the ε₂ of the transitions between bands is already over 1 at 0.3 eV, the lowest energy that is looked at, so no onset is given. A clear window, in which it stays under 1 just above the plasmon, is looked for only where the plasmon lies under 5 eV.", "At 633 nm, depending on the polarisation, it reflects 64% across c and 67% along c, a contrast of 3 points.", "The absorption of a small sphere of it in water has no strong, clear peak between 0.5 and 5 eV, but rises to 79 μm² per μm³ by 5 eV. The sphere's plasmon needs ε₁ near −3.5 and a small ε₂.", "From 2.77 eV to 3.86 eV, ε₁ is negative for one polarisation and positive for another, and that is the widest of several such stretches. But to count as hyperbolic it has to be larger in size than ε₂ in both, and no such range is 0.05 eV wide. Within that stretch it comes nearest at 3.00 eV, where ε is −3.2 + 8.4i across c and 1.7 + 8.0i along c."]}, "run_times": {"this_property": ["r²SCAN single point with independent-particle optics (10 atoms, 256 k-points, 128-point k-mesh for the optics, 162 bands, k·p interpolation between the k-points): 1.9 min on 4 vCPUs (AMD EPYC)."]}}